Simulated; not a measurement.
{"formula": "CsPb(CO3)2", "space_group": "C2/c", "property": "Bader charges", "method": {"name": "r²SCAN, with Bader's analysis of the density", "program": "our DFT code", "known_error": "In our tests on over 100 crystals, our DFT code's and VASP's mean charges of an element differed by 0.01 e in the median, and by about 0.3 e at most, in perchlorates, where our DFT code's match a calculation with all the electrons."}, "notes": ["Sites are numbered by element in the order of the structure's list, and are given only where an element's atoms differ by 0.05 e or more.", "A Bader charge is not an oxidation state: in a salt it's usually smaller, and in an alloy it also counts how the atoms share the space.", "Our own script averages the atoms' charges, and gives any maximum of the density on a bond between two like atoms of a non-metal or metalloid to those atoms.", "Electrons between the atoms, as in an electride, count as an atom's unless the density has a maximum there.", "The values leave out spin–orbit coupling."], "values": {"mean_charges_e": {"Cs": 0.91, "Pb": 1.75, "C": 2.35, "O": -1.23}, "charges_of_unlike_sites_e": {"O1": -1.28, "O2": -1.22, "O3": -1.18}, "mean_basin_volumes_Å3": {"Cs": 34.0, "Pb": 19.9, "C": 3.4, "O": 16.6}}, "structure": {"cell": {"a": 9.394, "b": 10.004, "c": 7.766, "beta": 117.53}, "sites": [["Cs", "4e", 0, 0.1079, 0.25], ["Pb", "4e", 0, 0.6445, 0.25], ["C", "8f", 0.2175, 0.3956, 0.2345], ["O", "8f", 0.0863, 0.3573, 0.0938], ["O", "8f", 0.1481, 0.1659, 0.7048], ["O", "8f", 0.2232, 0.5023, 0.333]], "relaxed_in": "r²SCAN", "starting_structure": "a calculated one from the Alexandria database"}, "ground_state": {"method": "r²SCAN", "program": "our DFT code", "energy_above_hull_meV_per_atom": 53, "magnetic_order": "none"}, "run_times": {"this_property": ["Our DFT code, r²SCAN single point with Bader charges (20 atoms, 294 k-points): 17 s on 16 vCPUs (Intel Xeon)."]}}